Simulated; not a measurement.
{"material": "amorphous Sb₆Se₉₄", "family": "infrared chalcogenide glasses", "design": {"base": "Se", "second": "Sb", "second_percent": 6, "third": null, "third_percent": 0, "fourth": null, "fourth_percent": 0}, "nominal_atomic_percent": {"Sb": 6.0, "Se": 94.0}, "method": "One cell of this glass, which learned potentials quenched from the melt and DFT then relaxed. One cell's values scatter about the glass's. The melts were cooled under a load, which was chosen to bring six trial glasses near their measured densities. So fast a quench leaves more disorder than a real glass has, and the composition may really crystallise or unmix. VASP then calculated the cells in r²SCAN+rVV10 at one k-point, without spin. A cell counts as relaxed if no force is over 0.15 eV/Å. A learned potential proposes how the ions follow a strain or a field, and directions in which it slides are pinned. That can leave one cell's modulus a fifth too high. The moduli are Voigt's averages, an upper bound. Neighbours are counted within 0.4 Å of the sum of their covalent radii but not across four-membered rings, and their means are over the atoms. The mean bond length averages each kind of bond's median. The formation energy is from the elements' crystals and molecules, whose runs had their own cutoff and k-meshes, with no correction. The electrons' responses are plain r²SCAN's. The spectrum is of independent electrons on a finer mesh, with the empty bands raised by HSE06's shift. Tauc's line is fitted where α is 100,000 to 400,000 per cm. The index is at 1550 nm, from that spectrum alone. The index leaves out the defects' absorption, below the Tauc gap or under 0.25 eV in r²SCAN. A nearly gapless cell's index can be a fifth from the others'.", "check_against_measurements": {"summary": "Against measurements on chalcogenide films and glasses, this method's mean error, and its root-mean-square error in a change, were: density 3% low and 4% (32 cases, and 1 with no value); Young's modulus 14% low and 20% (32 cases); index 7% high and 11% (18 cases); dielectric constant κ 4% high and 24% (8 cases, and 2 with no value); Tauc gap 22% low and 29% (27 cases). Over amorphous materials of all sorts, they were 1% high and 2% for 50 bond lengths, and 1% high and 13% for 53 coordination numbers. Between like materials the Tauc gap did no better than predicting no change. There were too few cases to judge dielectric constant κ. No formation energy or thermal conductivity was compared.", "properties": {"density": {"bar": "met", "least_change_taken_as_resolved": "10%"}, "Young's modulus": {"bar": "missed, with an error in a change of 20%, against a bar of 13% and 44% for predicting no change", "least_change_taken_as_resolved": "22%"}, "refractive index": {"bar": "missed, with an error in a change of 11%, against a bar of 3.5% and 22% for predicting no change", "least_change_taken_as_resolved": "13%"}, "mean bond length": {"bar": "missed, with an error in a change of 2.7% among films, against a bar of 2% and 22% for predicting no change", "least_change_taken_as_resolved": "4%"}, "mean coordination number": {"bar": "missed, with an error in a change of 13% (15% among films), against a bar of 10% and 69% for predicting no change", "least_change_taken_as_resolved": "17%"}}, "failed": {"Tauc gap, between like materials": "an error in a change of 29%, against a bar of 9% and 24% for predicting no change"}}, "atoms_in_the_cell": {"Sb": 6, "Se": 94}, "density_g_per_cm3": 4.296, "youngs_modulus_gpa": 13.819, "mean_coordination": 2.06, "mean_bond_length_angstrom": 2.411, "formation_energy_ev_per_atom": 0.07, "static_dielectric_constant": 11.343, "refractive_index": 2.791, "tauc_gap_ev": 1.342, "bulk_modulus_gpa": 11.711, "shear_modulus_gpa": 5.301, "electronic_dielectric_constant": 8.197, "hse06_gap_between_levels_at_gamma_ev": 0.603, "failures": [], "structure_from_the_learned_potential": {"cubic_cell_side_angstrom": 14.637, "positions_angstrom": {"Sb": [[4.544, 5.436, 7.656], [5.742, 4.075, 0.491], [8.338, 5.807, 6.782], [6.998, 10.825, 3.157], [5.257, 0.643, 12.487], [5.508, 14.108, 3.016]], "Se": [[2.154, 13.069, 7.357], [9.747, 13.978, 13.311], [11.515, 4.527, 7.57], [8.245, 8.298, 6.026], [14.048, 0.562, 13.27], [5.953, 9.572, 11.02], [9.525, 8.558, 10.78], [12.071, 1.21, 1.741], [0.967, 5.26, 10.287], [14.257, 13.467, 9.799], [11.036, 11.525, 4.8], [10.002, 10.428, 1.813], [8.565, 2.61, 3.018], [3.185, 2.608, 13.35], [14.544, 3.42, 7.87], [11.125, 12.56, 8.242], [9.242, 10.445, 14.221], [3.988, 8.613, 8.05], [6.19, 9.221, 1.159], [2.058, 11.974, 2.28], [10.492, 2.892, 8.957], [2.833, 11.881, 10.224], [5.316, 12.084, 7.602], [4.732, 11.774, 3.961], [6.672, 2.639, 11.466], [12.74, 7.145, 11.66], [10.822, 11.887, 13.285], [0.99, 8.361, 2.855], [11.546, 14.54, 7.117], [12.922, 0.031, 3.587], [13.066, 9.317, 7.307], [14.063, 6.856, 9.695], [1.417, 4.996, 14.328], [12.177, 9.433, 5.156], [14.578, 10.235, 12.745], [11.106, 4.639, 13.055], [14.037, 10.346, 0.434], [5.5, 6.023, 5.273], [6.784, 5.627, 8.894], [7.923, 5.476, 0.914], [3.037, 6.399, 11.002], [11.944, 12.574, 2.926], [13.039, 1.94, 11.637], [8.859, 14.181, 11.152], [14.212, 6.468, 0.074], [8.132, 10.424, 11.086], [3.027, 12.297, 12.55], [4.171, 14.172, 6.891], [1.736, 1.931, 8.172], [6.733, 13.279, 11.34], [14.068, 6.629, 2.388], [11.004, 2.319, 12.765], [0.7, 13.304, 5.531], [11.04, 6.033, 4.529], [11.827, 4.025, 3.435], [3.298, 6.405, 14.416], [3.17, 3.134, 11.097], [2.367, 0.511, 3.153], [12.069, 12.989, 10.368], [2.86, 3.213, 5.506], [11.605, 8.69, 1.877], [1.626, 1.433, 10.432], [9.684, 1.33, 7.441], [0.764, 9.29, 7.127], [2.928, 8.551, 10.189], [6.99, 0.466, 5.162], [9.37, 3.641, 1.045], [2.94, 2.881, 3.219], [12.588, 9.479, 11.766], [6.185, 2.596, 2.65], [7.283, 1.804, 13.612], [1.134, 7.074, 6.366], [5.749, 10.596, 13.98], [13.983, 1.904, 0.537], [2.397, 7.329, 4.398], [0.609, 11.282, 9.756], [8.857, 7.256, 12.689], [8.184, 13.18, 5.678], [3.393, 10.265, 13.647], [5.973, 8.35, 5.296], [6.157, 9.428, 8.623], [2.577, 0.561, 0.807], [4.39, 13.754, 0.379], [10.409, 6.492, 8.219], [13.955, 3.595, 4.246], [0.92, 11.351, 4.228], [10.113, 7.022, 2.653], [9.118, 5.15, 11.808], [4.327, 5.902, 1.824], [5.027, 3.098, 6.464], [7.46, 12.859, 7.914], [0.244, 12.495, 0.825], [13.544, 2.193, 6.116], [7.631, 12.994, 1.917]]}}, "structure_relaxed_by_dft": {"cubic_cell_side_angstrom": 14.661, "positions_angstrom": {"Sb": [[4.393, 5.495, 7.714], [5.63, 3.989, 0.547], [8.145, 5.741, 6.86], [7.167, 10.784, 3.059], [5.385, 0.913, 12.215], [5.588, 14.084, 2.919]], "Se": [[2.325, 12.968, 7.223], [9.933, 14.128, 13.271], [11.498, 4.555, 7.502], [8.214, 8.234, 6.077], [14.051, 0.58, 13.396], [6.011, 9.733, 10.947], [9.641, 8.733, 10.739], [11.75, 0.952, 1.579], [1.027, 5.191, 10.386], [14.388, 13.505, 9.276], [10.967, 11.371, 4.838], [10.192, 10.611, 1.672], [8.456, 2.095, 2.775], [3.172, 2.607, 13.423], [14.603, 3.389, 7.89], [11.089, 12.564, 8.348], [9.361, 10.618, 14.125], [3.882, 8.618, 8.083], [6.36, 9.298, 0.971], [2.275, 11.942, 2.252], [10.778, 2.869, 9.016], [2.981, 12.034, 10.3], [5.306, 12.159, 7.554], [4.893, 11.777, 3.885], [6.862, 2.933, 11.551], [12.921, 7.307, 11.593], [10.966, 12.014, 13.132], [0.328, 8.086, 3.203], [11.299, 14.461, 7.014], [12.456, 0.048, 3.641], [12.975, 9.241, 7.362], [14.209, 6.798, 9.647], [1.404, 5.077, 14.248], [11.975, 9.32, 5.219], [0.057, 10.514, 12.676], [11.114, 4.793, 13.265], [14.258, 10.344, 0.366], [5.366, 6.122, 5.345], [6.617, 5.738, 8.997], [7.725, 5.386, 1.299], [3.072, 6.379, 11.088], [12.726, 12.397, 3.469], [13.043, 2.022, 11.778], [9.079, 14.482, 11.125], [14.226, 6.513, 14.611], [8.203, 10.574, 10.912], [3.01, 12.48, 12.631], [4.224, 14.269, 6.66], [1.7, 1.822, 8.228], [6.931, 13.573, 11.197], [13.768, 6.31, 2.234], [10.993, 2.47, 12.896], [0.699, 12.793, 5.539], [10.79, 6.031, 4.435], [11.628, 3.941, 3.536], [3.316, 6.445, 14.535], [3.079, 2.869, 11.083], [2.66, 0.313, 3.282], [12.286, 13.25, 10.255], [2.715, 3.235, 5.571], [11.645, 8.753, 1.757], [1.433, 1.212, 10.465], [9.634, 1.342, 7.689], [0.631, 9.24, 7.031], [2.856, 8.499, 10.25], [7.04, 0.425, 5.09], [9.302, 3.686, 1.174], [2.948, 2.725, 3.309], [12.766, 9.645, 11.691], [6.106, 2.477, 2.735], [7.344, 1.917, 13.665], [1.114, 6.971, 6.558], [5.893, 10.774, 13.912], [13.825, 1.746, 0.723], [2.077, 7.125, 4.383], [0.793, 11.404, 9.726], [9.2, 7.63, 12.833], [8.149, 13.17, 5.663], [3.502, 10.47, 13.697], [5.938, 8.438, 5.334], [6.061, 9.499, 8.544], [2.815, 0.712, 0.836], [4.586, 13.874, 0.415], [10.257, 6.394, 8.271], [13.824, 3.614, 4.268], [1.405, 10.987, 4.227], [10.054, 7.129, 2.521], [9.075, 5.418, 12.154], [4.222, 5.817, 1.947], [4.905, 3.149, 6.493], [7.439, 12.977, 7.947], [0.269, 12.481, 1.044], [13.511, 2.198, 6.153], [7.79, 13.022, 1.911]]}}, "run_times": ["melt and quench on a learned NEP in LAMMPS, and an anneal on PET-MAD-S 1.6, 6 runs (100 atoms): 700 to 732 s each on 4 vCPUs (Intel Xeon).", "r²SCAN+rVV10 relaxation in VASP, 6 runs (100 atoms): 692 to 1,727 s each on 16 vCPUs (AMD EPYC, Intel Xeon).", "r²SCAN response to a field in VASP, 4 runs (100 atoms): 1,828 to 3,746 s each on 16 vCPUs (AMD EPYC, Intel Xeon).", "r²SCAN+rVV10 force constants in VASP, 3 runs (100 atoms): 477 to 1,543 s each on 16 vCPUs (AMD EPYC, Intel Xeon).", "r²SCAN+rVV10 elastic constants in VASP, 6 runs (100 atoms): 804 to 1,468 s each on 16 vCPUs (AMD EPYC, Intel Xeon).", "HSE06 levels in VASP, 4 runs (100 atoms): 191 to 447 s each on 16 vCPUs (AMD EPYC, Intel Xeon).", "r²SCAN optical spectrum in VASP, 4 runs (100 atoms): 431 to 1,025 s each on 16 vCPUs (AMD EPYC, Intel Xeon).", "r²SCAN+rVV10 force constants in VASP, with no result: 467 s on 16 vCPUs (AMD EPYC)."]}